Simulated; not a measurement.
{"formula": "KSbF5", "space_group": "Cm", "property": "refractive index and optical absorption", "method": {"name": "r²SCAN by independent particles, moved to HSE06's gap, without excitons, local fields, phonons or spin–orbit coupling", "program": "dft", "known_error": "In our tests on 54 crystals with direct gaps over 1.2 eV, it missed the refractive index measured below the gap by 3% on average, while Abbe numbers were about a quarter too high, and absorption near the edge was often only half the measured."}, "notes": ["If p, d or f levels of Sb form a band edge, spin–orbit coupling mixes them, which can brighten a weak or forbidden transition, though not one that parity forbids, and can shrink the spread between polarisations.", "The onsets rest on HSE06's gap, which is too narrow in such halides, and leave out excitons, which lower a real edge and so take back part of that error. In our tests on five, that gap lay from 1.5 eV under the measured edge of absorption to 0.3 above it.", "Coordinates of k are in the reciprocal axes of the conventional cell.", "The remaining notes are on the crystal's structure and ground state.", "The gap of a halide in r²SCAN is typically 25 to 35% too narrow, by our tests."], "caution": "The crystal's structure or ground state is in some doubt; see the notes after the results.", "structure": {"cell": {"a": 7.554, "b": 7.292, "c": 9.174, "beta": 104.34}, "sites": [["K", "2a", 0, 0, 0], ["K", "2a", -0.0528, 0, 0.5523], ["Sb", "2a", 0.4546, 0, 0.7417], ["Sb", "2a", 0.4865, 0, 0.2815], ["F", "2a", 0.2461, 0, 0.3098], ["F", "2a", 0.2297, 0, 0.8063], ["F", "2a", 0.619, 0, 0.9381], ["F", "2a", 0.7316, 0, 0.2662], ["F", "4b", 0.0568, 0.3182, 0.4351], ["F", "4b", 0.4162, 0.1849, 0.1348], ["F", "4b", 0.4176, 0.2761, 0.7667]], "relaxed_in": "r²SCAN", "starting_structure": "a calculated one from the Alexandria database"}, "values": {"refractive_index_at_long_wavelengths": 1.46, "electronic_permittivity": 2.13, "refractive_index_at_589_nm": 1.47, "refractive_index_at_589_nm_by_polarisation": {"at 19° from c": 1.45, "along b": 1.48, "at 33° from a": 1.49}, "birefringence_at_long_wavelengths": 0.031, "birefringence_at_589_nm": 0.034, "abbe_number": 51, "onset_of_direct_absorption_at_1_per_μm_eV": 5.05, "onset_above_band_gap_eV": 0.34, "onset_of_direct_absorption_at_10_per_μm_eV": 6.22, "direct_absorption_at_589_nm_per_μm": 0, "efficiency_of_an_ideal_solar_cell_0.5_μm_thick_by_direct_absorption_percent": 0.0}, "ground_state": {"method": "r²SCAN", "program": "dft", "energy_above_hull_meV_per_atom": 39, "magnetic_order": "none"}, "notes_on_the_results": {"notes": ["Every transition is moved up by 0.92 eV, which makes the least direct gap 5.05 eV, as in HSE06. The band gap in HSE06 is 4.71 eV, and without phonons nothing is absorbed between the two.", "The transition across r²SCAN's least direct gap, at the zone-boundary point k = (0, 0, 0.5), is weak: its Kane energy 2|p|²/m is 0.38 eV, as a mean over polarisations. No transition at that point up to 3.0 eV higher has a mean Kane energy of 1 eV.", "Some polarisation reaches 1 per μm at 5.05 eV, and at 5.16 eV all of them do, a spread of 0.11 eV. The first polarisation lies nearly perpendicular to the ab plane and the last at 6° from a, 87° apart.", "Up to 12 eV, the mean ε₂, smoothed by 0.1 eV, has 6 peaks, of which the lowest in energy and the most prominent are 0.31 at 5.2 eV, 1.8 at 6.4 eV, 2.1 at 8.3 eV and 2.3 at 11.2 eV.", "The remaining notes are on the crystal's structure and ground state.", "The crystal's relaxation moved far from the starting structure."]}, "run_times": {"this_property": ["HSE06 single point with band energies (14 atoms, 30 k-points, bands at 4 k-points): 16 s on 16 vCPUs (AMD EPYC).", "r²SCAN single point with independent-particle optics (14 atoms, 72 k-points, 36-point k-mesh for the optics, 109 bands, k·p interpolation between the k-points): 84 s on 4 vCPUs (Intel Xeon).", "r²SCAN single point with independent-particle optics (14 atoms, 72 k-points, 1 k-point for the optics, 28 empty bands): 48 s on 4 vCPUs (Intel Xeon).", "Together these used 13 vCPU-minutes."]}}